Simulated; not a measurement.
{"formula": "Rb3Tl2InI6", "space_group": "C2/m", "property": "electric field gradients and quadrupole couplings", "method": {"name": "r²SCAN+rVV10", "program": "dft", "known_error": "In our tests on 74 crystals, 83 quadrupole couplings of various elements lay typically 10% from the measured ones, and within 25% four times in five, though small ones can be far off."}, "notes": ["The gradients are for atoms at rest. Vzz is the tensor's principal value of largest size. A coupling is the size of eQVzz/h, for the isotope's tabulated quadrupole moment Q (Stone, IAEA, INDC(NDS)-0833, 2021). A site's number counts its element's sites in the structure's order.", "Spin–orbit coupling is left out, which can move the gradients at and beside Tl, In and I. In our tests it moved some heavy elements' by next to nothing, and Bi's in Bi₂Se₃ by over half.", "We haven't compared a gradient at Tl with measurement, so the known error doesn't cover it.", "The remaining notes are on the crystal's structure and ground state.", "Without spin–orbit coupling, the gap in r²SCAN+rVV10 of a halide of Tl or Pb is typically about 10% too narrow.", "With spin–orbit coupling a gap in r²SCAN+rVV10 is usually too narrow, so it needn't be nearer the real one than the gap without."], "structure": {"cell": {"a": 21.99, "b": 5.034, "c": 10.093, "beta": 103.51}, "sites": [["Rb", "2a", 0, 0, 0], ["Rb", "4i", 0.3332, 0, 0.6666], ["Tl", "4i", 0.3335, 0, 0.1669], ["In", "2c", 0, 0, 0.5], ["I", "4i", 0.1636, 0, 0.5894], ["I", "4i", 0.1692, 0, 0.0771], ["I", "4i", 0.4976, 0, 0.2577]], "relaxed_in": "r²SCAN+rVV10", "starting_structure": "a calculated one from the Alexandria database"}, "values": {"sites": {"Rb1": {"Vzz_1e21_V_per_m2": -0.7, "asymmetry": 0.21, "isotope": "87Rb", "quadrupole_coupling_size_MHz": 2.25, "highest_NQR_line_MHz": 1.13}, "Rb2": {"Vzz_1e21_V_per_m2": -0.71, "asymmetry": 0.11, "isotope": "87Rb", "quadrupole_coupling_size_MHz": 2.28, "highest_NQR_line_MHz": 1.14}, "Tl": {"Vzz_1e21_V_per_m2": 1.02, "asymmetry": 0.03}, "In": {"Vzz_1e21_V_per_m2": 0.39, "asymmetry": 0.05, "isotope": "115In", "quadrupole_coupling_size_MHz": 7.21, "highest_NQR_line_MHz": 1.2}, "I1": {"Vzz_1e21_V_per_m2": 0.85, "asymmetry": 0.22, "Vzz_axis": "along a", "isotope": "127I", "quadrupole_coupling_size_MHz": 14.1, "highest_NQR_line_MHz": 4.2}, "I2": {"Vzz_1e21_V_per_m2": 0.21, "asymmetry": 0.23, "Vzz_axis": "at 55° to its shortest bond (to Tl)", "isotope": "127I", "quadrupole_coupling_size_MHz": 3.53, "highest_NQR_line_MHz": 1.05}, "I3": {"Vzz_1e21_V_per_m2": -0.82, "asymmetry": 0.54, "Vzz_axis": "along its bonds to Rb and Tl", "isotope": "127I", "quadrupole_coupling_size_MHz": 13.7, "highest_NQR_line_MHz": 3.9}}}, "ground_state": {"method": "r²SCAN+rVV10", "program": "dft", "energy_above_hull_meV_per_atom": 27, "magnetic_order": "none"}, "notes_on_the_results": {"notes": ["By Löwdin's projections, I1's p orbital along the axis of Vzz holds 1.83 electrons, and the two across it 1.83 each on average; I2's p orbital along the axis of Vzz holds 1.84 electrons, and the two across it 1.83 each on average; I3's p orbital along the axis of Vzz holds 1.83 electrons, and the two across it 1.83 each on average. These counts move charge from anions to cations, so they compare only between sites with like neighbours, and to about 0.03 electron. In our tests an imbalance of under 0.2 electron followed the gradient poorly."]}, "run_times": {"this_property": ["r²SCAN+rVV10 single point with electric field gradients (12 atoms, 80 k-points): 20 s on 16 vCPUs (Intel Xeon).", "r²SCAN+rVV10 single point (12 atoms, 80 k-points): 12 s on 16 vCPUs (AMD EPYC).", "Together these used 8.5 vCPU-minutes."]}}